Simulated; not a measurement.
{"formula": "C28H22N2O18Sm2", "space_group": "P-1", "property": "band gap", "method": {"name": "HSE06, without phonons or spin–orbit coupling", "program": "our DFT code", "known_error": "In our tests on crystals other than halides to which it gave 4 to 6 eV, HSE06 missed 14 measured band gaps by 0.4 eV on average, nearly always too narrow, and 28 edges of absorption by as much, either way."}, "notes": ["HSE06's band edges were sought on its k-mesh, at points where the ground state's bands lie at or near their edges, and where its own levels pointed to a narrower gap. So a place that symmetry doesn't fix is usually taken from those bands, and is only rough.", "Real 4f levels can lie within the gap, and absorb light below it.", "Coordinates of k are in the reciprocal axes of the conventional cell.", "The remaining notes are on the crystal's structure and ground state.", "Sm is calculated as trivalent, with its 4f electrons held in the core, so their moment and levels are left out. Its PAW file is pslibrary's, regenerated with an added f projector that was set by agreement with VASP.", "Sm's empty 4f level may really lie below the conduction band, and narrow the gap."], "values": {"band_gap_eV": 4.06, "gap_type": "indirect", "valence_top_at": "zone-boundary point k = (0, 0.5, 0.5)", "conduction_bottom_at": "near k = (0.48, −0.19, 0.22)", "least_direct_gap_eV": 4.1, "least_direct_gap_at": "near k = (0.3, −0.41, 0.15)"}, "structure": {"cell": {"a": 7.218, "b": 8.42, "c": 11.875, "alpha": 74.45, "beta": 87.19, "gamma": 85.75}, "sites": [["N", "2i", 0.0102, 0.2074, 0.0659], ["H", "2i", 0.0885, 0.1143, 0.5622], ["H", "2i", 0.062, 0.1008, 0.3551], ["H", "2i", 0.1059, 0.3753, 0.8492], ["H", "2i", 0.0941, 0.305, 0.5313], ["H", "2i", 0.1387, 0.7251, 0.7969], ["H", "2i", 0.1827, 0.1319, 0.9399], ["H", "2i", 0.2072, 0.1582, 0.7176], ["H", "2i", 0.3635, 0.7515, 0.9133], ["H", "2i", 0.3937, 0.9537, 0.0837], ["H", "2i", 0.4152, 0.1343, 0.7429], ["H", "2i", 0.4283, 0.385, 0.9261], ["Sm", "2i", 0.3007, 0.6888, 0.496], ["C", "2i", 0.0217, 0.8007, 0.8186], ["C", "2i", 0.0424, 0.6273, 0.1324], ["C", "2i", 0.073, 0.4833, 0.3416], ["C", "2i", 0.0903, 0.1015, 0.2648], ["C", "2i", 0.1145, 0.7014, 0.0218], ["C", "2i", 0.1618, 0.1215, 0.0326], ["C", "2i", 0.1603, 0.5584, 0.2243], ["C", "2i", 0.2401, 0.9983, 0.235], ["C", "2i", 0.2774, 0.0229, 0.1128], ["C", "2i", 0.3058, 0.6946, -0.0004], ["C", "2i", 0.3535, 0.5572, 0.2048], ["C", "2i", 0.4066, 0.0429, 0.5148], ["C", "2i", 0.4228, 0.62, 0.0911], ["C", "2i", 0.4885, 0.4799, 0.3], ["O", "2i", 0.0178, 0.2132, 0.5733], ["O", "2i", 0.0844, 0.5714, 0.655], ["O", "2i", 0.164, 0.478, 0.4311], ["O", "2i", 0.2652, 0.9584, 0.5345], ["O", "2i", 0.2924, 0.1203, 0.7811], ["O", "2i", 0.335, 0.89, 0.3094], ["O", "2i", 0.4071, 0.1898, 0.517], ["O", "2i", 0.4284, 0.6546, 0.7011], ["O", "2i", 0.4819, 0.4464, 0.6218]], "relaxed_in": "r²SCAN+rVV10", "starting_structure": "a measured one from the Crystallography Open Database"}, "ground_state": {"method": "r²SCAN+rVV10", "program": "our DFT code", "energy_above_hull_meV_per_atom": 171, "band_gap_eV": 3.31, "magnetic_order_without_4f_moments": "none"}, "run_times": {"this_property": ["Our DFT code, HSE06 single point with band energies (72 atoms, 12 k-points, bands at 8 k-points): 6.5 min on 32 vCPUs (AMD EPYC)."]}}